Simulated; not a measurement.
{"formula": "Ca4Ti3O10", "space_group": "Pbca", "property": "lattice thermal conductivity", "of": {"temperature_K": 600}, "method": {"name": "the phonons' Boltzmann equation with three-phonon, four-phonon and isotope scattering, and wave-like tunnelling between branches, on forces from r²SCAN", "program": "The DFT code, phono3py 4.13 and FourPhonon 1.3, with our own scripts for the force constants", "known_error": "In our tests near 300 K, some in PBEsol, crystals that were too anharmonic for this method or had imaginary modes came out at 0.3 to 4 times the measured value."}, "notes": ["The crystal is taken as perfectly ordered, and any mixing of its elements on one kind of site, as in a solid solution, would usually lower the conductivity, and greatly if their masses differ widely.", "An element's sites are numbered in the order in which the structure lists them.", "Wavevectors q are in the reciprocal axes of the conventional cell.", "The remaining notes are on the crystal's structure and ground state.", "The gap in r²SCAN is typically 20 to 30% too narrow, by our tests."], "caution": "Some of these results are doubtful; see the notes after them.", "structure": {"cell": {"a": 5.392, "b": 5.453, "c": 27.007}, "sites": [["Ca", "8c", 0.0056, 0.0391, 0.4304], ["Ca", "8c", 0.0073, 0.5408, 0.7949], ["Ti", "4a", 0, 0, 0], ["Ti", "8c", 0.0005, 0.0082, 0.8578], ["O", "8c", 0.0644, 0.5193, 0.2877], ["O", "8c", 0.0736, 0.5175, 0.5704], ["O", "8c", 0.2104, 0.7125, 0.1512], ["O", "8c", 0.2107, 0.7081, 0.8692], ["O", "8c", 0.2093, 0.7095, 0.9891]], "relaxed_in": "r²SCAN", "starting_structure": "a calculated one from the Materials Project"}, "values": {"conductivity_W_per_m_K": null}, "ground_state": {"method": "r²SCAN", "program": "dft", "energy_above_hull_meV_per_atom": 7, "magnetic_order": "none"}, "notes_on_the_results": {"notes": ["The conductivity isn't settled, since at 600 K the calculated widths of its phonons are on average 10.8% of their frequencies, and we trust this perturbation theory only up to 8%. The fitted force constants give no imaginary phonon.", "The solution itself came to 2.11 W/(m K), as a mean over directions. That and the figures below may be far off, and count as no values. In our tests, crystals that were too anharmonic mostly came out at 0.4 to 0.9 times their measured conductivities, but CuI at 4 times. The force constants were fitted to the forces in 36 randomly displaced supercells, with Born charges found by perturbation theory with r²SCAN.", "By direction, the solution came to 2.22 W/(m K) along a, 2.22 along b and 1.90 along c.", "The heat capacity is 3.32 MJ/(m³ K). In displacements as large as classical thermal motion's, the cubic forces are 20% of the harmonic ones. The strongest bonds set that figure, which says little of a loosely held atom. Over all the modes, most of which carry little heat, the phonons' widths are on average 10.8% of their frequencies. Four-phonon collisions make 24% of the scattering of those that carry the heat.", "Half of the heat is carried by phonons below 102 cm⁻¹, and nine tenths below 409, in a spectrum that reaches 805. Half is carried by free paths of over 0.96 nm, in modes that hold 1.9% of the heat capacity. Half is carried by phonons that are faster than 2.8 km/s, and half by those that live longer than 0.44 ps. These medians follow whichever modes still carry the heat, so more scattering can raise them.", "By frequency, in steps of 50 cm⁻¹ from zero, the shares of the heat are 15, 32, 12, 7, 8, 6, 6, 4, 5 and 2%, with 4% above 500. By branch, counted from the lowest at each wavevector, the first 6 carry 12, 14, 8, 5, 3 and 1%, and the other 198 together 57%.", "These are the 8 modes with the largest shares of the heat on this mesh of 75 wavevectors, each with its number of equivalent wavevectors, its frequency, speed and lifetime, and their joint share: branch 2 at q = (0, 0, 1/3), ×2, 20 cm⁻¹, 4.8 km/s, 23 ps, 6.1%; branch 1 at q = (0, 1/5, 0), ×2, 57 cm⁻¹, 4.1 km/s, 3.3 ps, 4.0%; branch 3 at q = (0, 0, 1/3), ×2, 35 cm⁻¹, 8.4 km/s, 4.1 ps, 3.3%; branch 2 at q = (1/5, 0, 0), ×2, 56 cm⁻¹, 4.3 km/s, 2.4 ps, 3.3%; branch 1 at q = (0, 0, 1/3), ×2, 20 cm⁻¹, 4.8 km/s, 13 ps, 3.3%; branch 2 at q = (1/5, 0, 1/3), ×4, 52 cm⁻¹, 3.8 km/s, 1.5 ps, 2.8%; branch 9 at q = (1/5, 0, 1/3), ×4, 101 cm⁻¹, 5.4 km/s, 0.67 ps, 2.5%; branch 4 at q = (1/5, 1/5, 1/3), ×8, 76 cm⁻¹, 3.4 km/s, 0.90 ps, 1.8%. The modes nearest Γ also stand for the longer waves that the mesh misses, so their shares, and those of the lowest frequencies, depend on the mesh. The four-phonon rates are sampled at random, so the lifetime and share of a mode that is scattered mostly that way can be far off.", "It would be 10% higher without four-phonon scattering, 1% higher with one isotope of each element, and the same by relaxation times, which treat every collision as resisting the flow. Tunnelling between modes gives 75% of it, or 1.6 W/(m K), which is left out of the shares of the heat above. In grains of 100 nm, whose walls scatter every phonon, it is 2.10 W/(m K), or 100% as much. Of the heat in those grains, tunnelling aside, half is carried below 112 cm⁻¹ and nine tenths below 412, and the lowest three branches carry 33%. With the bulk crystal's tunnelling, the conductivity within such a grain is 2.20 W/(m K) along a, 2.21 along b and 1.88 along c. Tunnelling isn't calculated again for the mean values without four-phonon scattering, with one isotope of each element and in grains, but is held at 1.6 W/(m K).", "By the fitted force constants, the lowest optical mode at Γ is 47 cm⁻¹, moving the atoms mostly along b, with 59% of its kinetic energy on Ti (49% on Ti1 and 10% on Ti2) and 32% on Ca (29% on Ca1); and the lowest mode of the waves that double the cell, at q = (0, 0, 1/2), is 30 cm⁻¹, moving the atoms mostly along b, with 37% of its kinetic energy on Ti (20% on Ti2 and 17% on Ti1), 35% on Ca (20% on Ca1 and 15% on Ca2) and 28% on O. Under 40 cm⁻¹ the fit can be off by tens of cm⁻¹, and can hide a weak instability.", "At 600 K its phonons are strongly damped. Heat then also shifts their frequencies, which is left out, and can change the value by a third or more.", "A separate calculation of its harmonic spectrum, by frozen waves, found no imaginary mode at its own wavevectors."]}, "run_times": {"this_property": ["Drawing of randomly displaced supercells: 8 s on 4 vCPUs (AMD EPYC).", "r²SCAN single point, 40 runs: from 29 s (204 atoms, 2 k-points) to 5.0 min (340 atoms, 3 k-points) on 16 vCPUs (AMD EPYC), summing to 63 min.", "r²SCAN DFPT permittivity and Born charges with their ground state (68 atoms, 25 k-points, further k-points of its own for the field's response): 2.8 min on 16 vCPUs (AMD EPYC).", "phono3py and FourPhonon, phonon Boltzmann transport with three-phonon scattering and randomly sampled four-phonon processes, after a fit of force constants to given forces (68 atoms, 75 three-phonon q-points): 27 min on 16 vCPUs (Intel Xeon).", "Together these used 25 vCPU-hours."]}}